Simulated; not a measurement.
{"formula": "CsBBr4", "space_group": "Cmcm", "property": "Bader charges", "method": {"name": "r²SCAN+rVV10, with Bader's analysis of the density", "program": "our DFT code", "known_error": "In our tests on over 100 crystals, our DFT code's and VASP's mean charges of an element differed by 0.01 e in the median, and by about 0.3 e at most, in perchlorates, where our DFT code's match a calculation with all the electrons."}, "notes": ["A Bader charge is not an oxidation state: in a salt it's usually smaller, and in an alloy it also counts how the atoms share the space.", "Our own script averages the atoms' charges, and gives any maximum of the density on a bond between two like atoms of a non-metal or metalloid to those atoms.", "The remaining notes are on the crystal's structure and ground state.", "The gap of a halide in r²SCAN+rVV10 is typically 25 to 35% too narrow, by our tests."], "structure": {"cell": {"a": 9.995, "b": 8.964, "c": 10.514}, "sites": [["Cs", "4c", 0, 0.2108, 0.25], ["B", "4c", 0, 0.6998, 0.25], ["Br", "8f", 0, 0.1671, 0.5945], ["Br", "8g", 0.1647, 0.568, 0.25]], "relaxed_in": "r²SCAN+rVV10", "starting_structure": "a calculated one, made by putting other elements into a structure from the Materials Project or the Crystallography Open Database and relaxing it with the learned potential PET-OMat"}, "values": {"mean_charges_e": {"Cs": 0.87, "B": 1.54, "Br": -0.6}, "mean_basin_volumes_Å3": {"Cs": 39.0, "B": 4.4, "Br": 40.0}}, "ground_state": {"method": "r²SCAN+rVV10", "program": "our DFT code", "energy_above_hull_meV_per_atom": 58, "magnetic_order": "none"}, "notes_on_the_results": {"notes": ["The basins leave out 14% of the cell, where the density is under 0.001 electrons per bohr³.", "The remaining notes are on the crystal's structure and ground state.", "The crystal lies 58 meV per atom above another structure of this formula, one built by analogy with a form of CsFeI₄, in space group P2_1/c."]}, "run_times": {"this_property": ["Our DFT code, r²SCAN+rVV10 single point with Bader charges (12 atoms, 96 k-points): 44 s on 4 vCPUs (Intel Xeon)."]}}